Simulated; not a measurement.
{"reaction": "AlH2(OiPr) → AlH2 + OiPr", "what": "Loss of OiPr from dihydrido(isopropoxo)aluminium as a radical, in the gas", "ligands": {"OiPr": "isopropoxo"}, "about": "Each species is calculated as one uncharged molecule in vacuum, in its lowest form found, whatever its form in a real solid, liquid or vapour. Molecules are chosen to fill series, and some have never been made.", "series": ["Loss of OiPr from MH2(OiPr) as a radical, in the gas", "Loss of X from AlH2X as a radical, in the gas", "Loss of OiPr from Al(OiPr)Z2 as a radical, in the gas"], "method": {"program": "The DFT code, in Gaussian basis sets, with all electrons and scalar relativity (X2C).", "structures": "Shapes, conformers and spins were searched with the learned potential OrbMol-v2. The lowest few of each spin were then relaxed in PBE0-D3(BJ), which also gave the harmonic vibrations. That used x2c-TZVPPall on C and H, and the energies' basis on other atoms.", "energies": "Single points on those structures, each with a search for lower electronic states, in x2c-TZVPPall (quadruple zeta from K on) with added diffuse functions, and with no counterpoise correction. Open shells are unrestricted, and so is a singlet where that lowers it. Each species has the spin that is lowest in ωB97M-V, which is the main method. ωB97M(2) is a double hybrid.", "CCSD(T)": "On restricted Hartree–Fock orbitals, in x2c-TZVPPall, plus MP2's change on going to x2c-QZVPPall with added diffuse functions. Hf to Hg instead have cc-pwCVTZ-PP and cc-pwCVQZ-PP, with core potentials. The valence is correlated, with any shells just under it, and the rest is frozen. It isn't extrapolated to a complete basis.", "thermal_terms": "An ideal gas at 1 bar, of rigid rotors with PBE0-D3(BJ)'s unscaled harmonic vibrations. The entropy of modes under about 100 cm⁻¹ is damped by Grimme's formula. Only one conformer counts, so entropies and free energies of floppy molecules are rough. All the methods share these terms, and the spin–orbit shift.", "charges_and_bond_orders": "Intrinsic charges and spin populations come from the DFT code's own form of intrinsic atomic orbitals, and bond orders are Wiberg–Mayer indices in similar orbitals.", "spin_orbit_coupling": "Only degenerate radicals' first-order lowering is counted, from their PBE0 orbitals, or for a free atom from the DFT code's built-in PBE atom."}, "check_against_measurements": "This reaction counts as unchecked, as the check had too few cases like it. On 36 measured main-group bond enthalpies (nearly all to H, halogens or alkyls, and none of them to Ga or In), ωB97M-V is off by a mean of 10 kJ/mol (3.1%), and passes the marks that were set beforehand.", "check_of_the_search": "Of 139 random reactions that were searched again, with 2.5 times the effort and other random starts, 0 of 263 species and 2 of 32 saddles came out over 4 kJ/mol lower. The largest fall in a barrier was 41 kJ/mol (13%). The reaction enthalpies moved by a mean of 0.1 kJ/mol (0.04%). That leaves out 1 whose repeat hadn't ended.", "products_less_reactants": {"enthalpy_at_298_K_kJ_per_mol": {"ωB97M-V": 492.9, "PBE0-D3(BJ)": 461.3, "r²SCAN-D4": 461.2, "ωB97M(2)": 493.4, "CCSD(T)": 495.3}, "agreement": "The 5 values agree on its sign. They span 34 kJ/mol, or 7% of ωB97M-V's.", "its_parts_kJ_per_mol": {"ωB97M-V electronic energy": 507.8, "spin–orbit shift": 0.0, "PBE0-D3(BJ) zero-point energy": -18.6, "heating to 298 K": 3.6}, "PBE0-D3(BJ)_entropy_at_298_K_J_per_mol_K": 163, "ωB97M-V_Gibbs_energy_at_1_bar_kJ_per_mol": {"298 K": 444, "500 K": 410, "700 K": 376}, "D3(BJ)_dispersion's_part_of_PBE0's_value_kJ_per_mol": 6.0}, "the_broken_bond_in_PBE0-D3(BJ)": {"ligand": "OiPr", "distances_Å": {"Al–O": 1.687}, "bond_order": 0.84, "relaxed_force_constant_N_per_m": 408, "ligand's_intrinsic_charge_e": -0.48, "ligand's_Bader_charge_e": -0.84, "electronic_energy_to_part_the_unrelaxed_fragments_kJ_per_mol": 483, "their_relaxation_afterwards_kJ_per_mol": {"the rest": -2, "the ligand": -5}}, "ceilings_on_the_rate": {"method": "A rough ceiling, as no path was searched: the equilibrium constant, times the rate at which the two products would rejoin if every collision of hard spheres 5 Å across did so, and at most kT/h. A barrier to rejoining, a change of spin or the need to line up makes the real rate lower, perhaps by powers of ten. It's the forward rate alone, in the high-pressure limit, so a small molecule at a reactor's pressure can be far slower, and a surface far faster. The rates aren't checked against measurements, and an error of 10 kJ/mol changes one 8-fold at 300 °C. The methods share their entropies, whose error can be tenfold too, and isn't in the spread.", "200 °C": {"log10_of_the_rate_per_s": {"ωB97M-V": -35.8, "PBE0-D3(BJ)": -32.4, "r²SCAN-D4": -32.4, "ωB97M(2)": -35.9, "CCSD(T)": -36.1}, "spread_across_methods_in_powers_of_ten": 3.8, "in_ωB97M-V": {"set_by": "the products' parting", "ΔH_kJ_per_mol": 492, "log10_of_the_prefactor_of_exp(−ΔH/RT)_per_s": 18.5}}, "300 °C": {"log10_of_the_rate_per_s": {"ωB97M-V": -26.4, "PBE0-D3(BJ)": -23.5, "r²SCAN-D4": -23.5, "ωB97M(2)": -26.4, "CCSD(T)": -26.6}, "spread_across_methods_in_powers_of_ten": 3.1, "in_ωB97M-V": {"set_by": "the products' parting", "ΔH_kJ_per_mol": 492, "log10_of_the_prefactor_of_exp(−ΔH/RT)_per_s": 18.4}}, "400 °C": {"log10_of_the_rate_per_s": {"ωB97M-V": -19.7, "PBE0-D3(BJ)": -17.2, "r²SCAN-D4": -17.2, "ωB97M(2)": -19.7, "CCSD(T)": -19.9}, "spread_across_methods_in_powers_of_ten": 2.6, "in_ωB97M-V": {"set_by": "the products' parting", "ΔH_kJ_per_mol": 491, "log10_of_the_prefactor_of_exp(−ΔH/RT)_per_s": 18.4}}}, "species": [{"species": "AlH2(OiPr)", "name": "dihydrido(isopropoxo)aluminium", "formula": "C3H9AlO", "spin": "singlet", "starts_relaxed": {"by the learned potential": 32, "by DFT, until clearly higher": 3}, "in_PBE0-D3(BJ)": {"bonds_to_the_centre": [{"ligand": "H", "count": 2, "distances_Å": {"Al–H": 1.584}, "bond_order": 0.89, "relaxed_force_constant_N_per_m": 211, "ligand's_intrinsic_charge_e": -0.25}, {"ligand": "OiPr", "count": 1, "distances_Å": {"Al–O": 1.687}, "bond_order": 0.84, "relaxed_force_constant_N_per_m": 408, "ligand's_intrinsic_charge_e": -0.48}], "angles_degrees": {"H–Al–H": [125], "H–Al–O": [117, 119]}, "centre's_charge_e": {"intrinsic": 0.96, "Bader": 2.31}, "dipole_moment_D": 0.94, "highest_filled_level_eV": -8.03, "orbital_gap_eV": 6.99, "zero_point_energy_kJ_per_mol": 293.1, "entropy_at_298_K_J_per_mol_K": 351, "strongest_harmonic_infrared_bands_[cm⁻¹,km/mol]": [[610, 215], [776, 256], [1201, 141], [1919, 146], [1956, 185]], "atoms_Å": "Al 0.000 0.000 0.000; H 0.021 -0.621 1.457; H -1.295 0.211 -0.872; C 3.324 1.866 -0.152; C 2.793 0.449 -0.233; C 3.622 -0.413 -1.164; O 1.461 0.479 -0.693; H 2.720 2.467 0.530; H 4.356 1.875 0.204; H 3.292 2.333 -1.139; H 2.826 0.006 0.774; H 4.661 -0.458 -0.831; H 3.229 -1.431 -1.201; H 3.598 0.000 -2.175"}}, {"species": "AlH2", "name": "aluminium dihydride", "formula": "H2Al", "spin": "doublet", "⟨S²⟩_in_ωB97M-V": 0.751, "starts_relaxed": {"by the learned potential": 8, "by DFT, until clearly higher": 3}, "in_PBE0-D3(BJ)": {"bonds_to_the_centre": [{"ligand": "H", "count": 2, "distances_Å": {"Al–H": 1.601}, "bond_order": 0.94, "relaxed_force_constant_N_per_m": 193, "ligand's_intrinsic_charge_e": -0.22}], "angles_degrees": {"H–Al–H": [118]}, "centre's_charge_e": {"intrinsic": 0.43, "Bader": 1.45}, "centre's_intrinsic_spin_population": 0.88, "dipole_moment_D": 0.42, "highest_filled_level_eV": -5.61, "orbital_gap_eV": 3.4, "zero_point_energy_kJ_per_mol": 26.5, "entropy_at_298_K_J_per_mol_K": 214, "strongest_harmonic_infrared_bands_[cm⁻¹,km/mol]": [[760, 200], [1815, 93], [1857, 324]], "atoms_Å": "Al 0.000 0.000 0.000; H -0.313 0.909 1.281; H 1.532 -0.259 -0.386"}}, {"species": "OiPr", "name": "isopropoxyl radical", "formula": "C3H7O", "smiles": "CC(C)[O]", "spin": "doublet", "⟨S²⟩_in_ωB97M-V": 0.754}], "run_times": ["search over shapes, conformers and spins, with the learned potential OrbMol-v2, 3 runs (3 to 14 atoms): 13 to 57 s each on 4 vCPUs (AMD EPYC).", "PBE0-D3(BJ) relaxations and vibrations, in the DFT code, 3 runs (3 to 14 atoms): 16 to 137 s each on 4 vCPUs (AMD EPYC).", "single points in four functionals, with PBE0's charges and bond orders, in the DFT code, 3 runs (3 to 14 atoms): 10 to 70 s each on 4 vCPUs (AMD EPYC).", "CCSD(T) in a triple-zeta basis, and MP2 in a quadruple-zeta one, in the DFT code (14 atoms): 43 s on 16 vCPUs (AMD EPYC).", "CCSD(T) in a triple-zeta basis, and MP2 in a quadruple-zeta one, in the DFT code (3 atoms): 10 s on 4 vCPUs (AMD EPYC).", "CCSD(T) in a triple-zeta basis, and MP2 in a quadruple-zeta one, in the DFT code (11 atoms): 95 s on 8 vCPUs (AMD EPYC).", "PBE0-D3(BJ) single points of the two unrelaxed fragments, in the DFT code (11 atoms): 12 s on 4 vCPUs (AMD EPYC)."]}